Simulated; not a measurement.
{"formula": "LiBa2Cu3Sb4", "space_group": "P-4m2", "property": "Bader charges", "method": {"name": "r²SCAN, with Bader's analysis of the density", "program": "our DFT code", "known_error": "In our tests on over 100 crystals, our DFT code's and VASP's mean charges of an element differed by 0.01 e in the median, and by about 0.3 e at most, in perchlorates, where our DFT code's match a calculation with all the electrons."}, "notes": ["Sites are numbered by element in the order of the structure's list, and are given only where an element's atoms differ by 0.05 e or more.", "A Bader charge is not an oxidation state: in a salt it's usually smaller, and in an alloy it also counts how the atoms share the space.", "Our own script averages the atoms' charges, and gives any maximum of the density on a bond between two like atoms of a non-metal or metalloid to those atoms.", "Electrons between the atoms, as in an electride, count as an atom's unless the density has a maximum there.", "The values leave out spin–orbit coupling."], "structure": {"cell": {"a": 4.719, "c": 10.852}, "sites": [["Li", "1a", 0, 0, 0], ["Ba", "2g", 0, 0.5, 0.241], ["Cu", "1b", 0.5, 0.5, 0], ["Cu", "2g", 0, 0.5, 0.6247], ["Sb", "1c", 0.5, 0.5, 0.5], ["Sb", "1d", 0, 0, 0.5], ["Sb", "2g", 0, 0.5, 0.8688]], "relaxed_in": "r²SCAN", "starting_structure": "a calculated one from the Alexandria database"}, "values": {"mean_charges_e": {"Li": 0.85, "Ba": 1.28, "Cu": -0.11, "Sb": -0.77}, "charges_of_unlike_sites_e": {"Sb1": -0.36, "Sb2": -0.36, "Sb3": -1.18}, "mean_basin_volumes_Å3": {"Li": 3.7, "Ba": 26.6, "Cu": 17.2, "Sb": 33.3}}, "ground_state": {"method": "r²SCAN", "program": "our DFT code", "energy_above_hull_meV_per_atom": 0, "magnetic_order": "none"}, "run_times": {"this_property": ["Our DFT code, r²SCAN single point with Bader charges (10 atoms, 384 k-points): 88 s on 4 vCPUs (Intel Xeon)."]}}